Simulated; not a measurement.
{"formula": "Cu3PSe4", "space_group": "Pmn2_1", "property": "pair of antisites", "of": {"defect": "P and Se on each other's sites", "charge": 0}, "method": {"name": "r²SCAN supercell, relaxed in a fixed cell", "program": "dft", "known_error": "It wasn't checked against measurement; in our tests larger cells changed it by up to 0.52 eV, and may change it by more where the two atoms aren't neighbours or leave their sites."}, "notes": ["Two nearby atoms of unlike elements, from among P and Se, were exchanged in a supercell of 64 atoms that repeats every 12.0 Å, and all atoms were relaxed in the fixed cell.", "Only the neutral defect was calculated, though in a crystal with a gap a charged one may cost less.", "An element's sites are numbered in the order in which the structure lists them.", "The remaining notes are on the crystal's structure and ground state.", "r²SCAN puts Cu's and Ag's filled d levels too high, so such a compound's gap is typically 0.6 to 1.1 eV too narrow, and can close."], "values": {"energy_to_exchange_two_nearby_atoms_eV": 1.89}, "structure": {"cell": {"a": 7.675, "b": 6.668, "c": 6.377}, "sites": [["Cu", "2a", 0, 0.1539, 0], ["Cu", "4b", 0.2465, 0.3242, 0.4897], ["P", "2a", 0, 0.8275, 0.4989], ["Se", "2a", 0, 0.1453, 0.623], ["Se", "2a", 0, 0.8214, 0.1423], ["Se", "4b", 0.2427, 0.6639, 0.6168]], "relaxed_in": "r²SCAN", "starting_structure": "a measured one from the Crystallography Open Database"}, "ground_state": {"method": "r²SCAN", "program": "dft", "energy_above_hull_meV_per_atom": 0, "magnetic_order": "none"}, "notes_on_the_results": {"notes": ["The cheapest pair is P–Se1 (2.26 Å), whose exchange takes 1.89 eV.", "The mean distance to the atoms that were nearest to each site goes from 2.28 to 2.50 Å with Se on P's site (1 P and 3 Se, which end at 2.19 to 2.63 Å) and from 2.36 to 2.21 Å with P on Se1's site (3 Cu and 1 Se).", "The crystal's gap in r²SCAN is 0.34 eV, and the swap leaves 2.0 empty states about 0.1 eV above the valence band.", "A learned potential (PET-OMat) gave DFT its first guesses, and found no other low minimum by pushing the atoms around this pair, leaving aside any in which it goes back. Also relaxed: P–Se2 (2.27 Å), 0.03 eV higher; P–Se3 (2.29 Å), 0.03 eV higher. The relaxation kept any symmetry that the pair has, which may be all that stops its atoms from going back."]}, "run_times": {"this_property": ["The learned potential PET-OMat, relaxations of a supercell with an antisite pair (64 atoms, 3 defect positions): 38 s on 16 vCPUs (AMD EPYC).", "r²SCAN relaxation in a fixed cell, 4 runs (64 atoms, 2×2×2 k-mesh): from 47 s (4 steps) to 87 s (5 steps) on 16 vCPUs (AMD EPYC), summing to 4.1 min.", "r²SCAN single point, 9 runs (64 atoms): from 1.7 min (3×3×3 k-mesh) to 2.8 min (2×2×2 k-mesh, spin-polarised) on 16 vCPUs (AMD EPYC), summing to 20 min.", "r²SCAN single point, 2 runs (16 atoms): 24 s (32 k-points) and 54 s (108 k-points) on 4 vCPUs (AMD EPYC).", "Together these used 6.8 vCPU-hours.", "Its runs, timed or not, include those on the perfect crystal."]}}